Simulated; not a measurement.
{"formula": "SrTiSiO5", "space_group": "C2/c", "property": "Seebeck coefficient against doping and temperature", "of": {"carriers": "electrons"}, "method": {"name": "Boltzmann equation at a constant relaxation time, on HSE06's bands with spin–orbit coupling", "program": "The DFT code and BoltzTraP2 26.3.1", "known_error": "In our only tests with gaps over 1 eV in r²SCAN, on three oxides and TiCoSb, whose gaps reach 2.2 eV, it fell short of all 14 measured coefficients, typically by a third. Our tests had bands that were fitted to HSE06's levels at fewer k-points."}, "notes": ["Each mass is that of one parabolic band with as many electrons and the same conductivity or Seebeck coefficient.", "While one sign of carrier conducts, the coefficient depends on how the relaxation time changes with energy, and not on its length. The second set of values has scattering in proportion to the density of states, which in doped crystals missed measurements by more, nearly always falling short, and sometimes had the wrong sign.", "Doping only moves the Fermi level in the static crystal's bands, which is crude at 10²¹ per cm³. Phonon drag and polarons are left out, and whether the crystal can be so doped or so heated isn't calculated.", "The remaining notes are on the crystal's structure and ground state.", "In a wide-gap oxide of Ti, V, Nb, Ta, Mo or W, the gap in r²SCAN is typically 0 to 15% below the measured edge of absorption, by our tests."], "caution": "Some of these results are doubtful; see the notes after them.", "structure": {"cell": {"a": 6.701, "b": 8.917, "c": 7.115, "beta": 113.64}, "sites": [["Sr", "4e", 0, 0.3314, 0.25], ["Ti", "4a", 0, 0, 0], ["Si", "4e", 0, 0.6858, 0.25], ["O", "4e", 0, 0.0611, 0.25], ["O", "8f", 0.0929, 0.2091, 0.6133], ["O", "8f", 0.1892, 0.4262, 0.9047]], "relaxed_in": "r²SCAN", "starting_structure": "a calculated one from the Alexandria database"}, "values": {"net_doping_per_cm3": [1e+18, 1e+19, 1e+20, 1e+21], "seebeck_coefficient_microvolt_per_K": {"300 K": [-712, -514, -317, -129], "600 K": [-779, -580, -382, -186], "900 K": [-816, -617, -419, -222]}, "seebeck_coefficient_with_scattering_by_density_of_states_microvolt_per_K": {"300 K": [-662, -465, -276, -127], "600 K": [-754, -555, -358, -165], "900 K": [-787, -588, -390, -192]}, "seebeck_coefficient_by_axis_microvolt_per_K": {"best conducting": {"300 K": [-715, -517, -321, -132], "600 K": [-780, -582, -384, -186], "900 K": [-814, -616, -417, -219]}, "second": {"300 K": [-655, -457, -260, -59], "600 K": [-736, -538, -341, -163], "900 K": [-852, -654, -458, -287]}, "third": {"300 K": [-651, -453, -257, -75], "600 K": [-751, -553, -357, -183], "900 K": [-860, -662, -466, -289]}}, "conductivity_over_relaxation_time_1e18_per_ohm_m_s": {"300 K": [0.016, 0.16, 1.6, 15], "600 K": [0.014, 0.14, 1.4, 14], "900 K": [0.013, 0.13, 1.3, 12]}, "conductivity_over_relaxation_time_by_axis_1e18_per_ohm_m_s": {"best conducting": {"300 K": [0.044, 0.44, 4.4, 43], "600 K": [0.041, 0.41, 4.1, 40], "900 K": [0.037, 0.37, 3.7, 35]}, "second": {"300 K": [0.0018, 0.017, 0.17, 1.1], "600 K": [0.001, 0.01, 0.097, 0.76], "900 K": [0.00087, 0.0087, 0.086, 0.8]}, "third": {"300 K": [0.0011, 0.011, 0.1, 0.63], "600 K": [0.00065, 0.0064, 0.063, 0.52], "900 K": [0.0006, 0.0059, 0.059, 0.57]}}, "fermi_level_above_the_conduction_band_bottom_eV": {"300 K": [-0.14, -0.08, -0.02, 0.06], "600 K": [-0.35, -0.23, -0.11, 0.03], "900 K": [-0.57, -0.39, -0.21, -0.01]}, "conductivity_mass_in_electron_masses": {"300 K": [1.8, 1.8, 1.8, 1.9], "600 K": [2.0, 2.0, 2.0, 2.0], "900 K": [2.2, 2.2, 2.2, 2.3]}, "seebeck_mass_in_electron_masses": {"300 K": [5.4, 5.4, 5.4, 5.0], "600 K": [4.6, 4.6, 4.5, 4.2], "900 K": [4.0, 4.0, 4.0, 3.9]}, "highest_power_factor_over_relaxation_time_1e10_W_per_m_K2_s": {"300 K": 26, "600 K": 48, "900 K": 60}, "doping_at_that_power_factor_per_cm3": {"300 K": 6e+20, "600 K": 1e+21, "900 K": 1e+21}, "seebeck_coefficient_at_that_power_factor_microvolt_per_K": {"300 K": -166, "600 K": -186, "900 K": -222}, "gap_of_these_bands_eV": 4.52}, "ground_state": {"method": "r²SCAN", "program": "dft", "energy_above_hull_meV_per_atom": 4, "magnetic_order": "none"}, "notes_on_the_results": {"notes": ["HSE06's levels were calculated at every k-point. A rough fit to them, from r²SCAN's bands, served only to choose the first of those k-points.", "The bands have a gap of 4.52 eV, against a gap of 3.33 eV in r²SCAN with spin–orbit coupling.", "Within 0.3 eV of their bottom, the conduction bands have minima at Γ (one valley) and at the zone-boundary point k = (0, 1, 0) (one valley, 0.14 eV higher). Here k is in the reciprocal axes of the conventional cell. Valleys with a barrier of under 15 meV between them count as one. Where two bands cross, the interpolation can make the crossing look like a valley.", "The sums count the calculated bands' states within 1.2 eV of the band edges, with BoltzTraP2's limit on the Fermi function's argument (fd._FD_XMAX) set to 60. For the second set, our script finds the mean squared velocity at each energy in bins of 0.005 meV, on up to eight randomly shifted k-meshes.", "BoltzTraP2 interpolated the bands from 302 k-points that symmetry leaves distinct, and misses further points near the edges by about 2 meV. As a check, the sums were repeated with those further points in the interpolation, with other random shifts. That changes the given tables of Seebeck coefficients and conductivities by 1% or less, with a coefficient's size taken as at least 86 μV/K and at most 500.", "The values without an axis are for grains of all orientations side by side. In so low a symmetry the axes are the conductivity's principal ones, which are found anew at each doping and temperature. It can conduct under 5% as well along the second and along the third as it does at best, so the coefficient there is of little use.", "The highest power factor is sought among the dopings of 10¹⁷ to 10²¹ per cm³ that give the coefficient the carriers' own sign, and leave the Fermi level within 0.5 eV of the gap. At 600 and 900 K it is still rising at one of those limits."]}, "run_times": {"this_property": ["r²SCAN+SOC single point with band energies, 7 runs (16 atoms, 48 k-points): from 8 s (bands at 7 k-points) to 42 s (bands at 90 k-points) on 16 vCPUs, summing to 2.7 min.", "Gaussian-process model of a hybrid's correction to the bands, 4 runs: 2 to 3 s each on 4 vCPUs (AMD EPYC), summing to 10 s.", "HSE06+SOC single point with band energies, 3 runs (16 atoms, 3×3×3 k-mesh, light settings): from 73 s (bands at 12 k-points) to 4.6 min (bands at 18 k-points) on 16 vCPUs, summing to 7.6 min.", "HSE06+SOC single point with band energies, 3 runs (16 atoms, 3×3×3 k-mesh, light settings): from 11 min to 27 min (both of those: bands at 129 k-points) on 16 vCPUs (Intel Xeon), summing to 59 min.", "BoltzTraP2, band interpolation and Boltzmann transport, 2 runs (16 atoms, 15 bands): 39 s (302 irreducible k-points) and 39 s (342 irreducible k-points) on 4 vCPUs (AMD EPYC).", "BoltzTraP2, band interpolation and search for valleys (16 atoms, 15 bands, 302 irreducible k-points): 4 s on 4 vCPUs (AMD EPYC).", "Together these used 18 vCPU-hours."]}}